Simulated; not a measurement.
{"step": "MoO2(acac)2* → MoO(acac)2* + O*", "covered_by": "Si*, 9 in the cell, or 5.4 a nm²", "abbreviations": {"acac": "acetylacetonate, C5H7O2"}, "face": "Mo(321)", "about": "Part of a network of reactions for the thermal atomic layer deposition of Mo on itself. The slab was cut from the crystal at rev-vdW-DF2's lattice (a = 3.149 Å), and is 8.2 Å thick, with its lowest 45% of atoms held. It has narrow (110) terraces, between close-packed steps. In rev-vdW-DF2's tests of this slab with Cl, CO and an adatom, a finer k-mesh than the energies' moved an energy of adsorption by up to 0.02 eV (0.9%), a wider cell (where the site was the same) by 0.010 eV (0.5%), and more held layers by 0.007 eV (0.4%), where the percentages are of those energies' mean size.", "method": "Plane-wave PAW DFT in our DFT code. rev-vdW-DF2 made the structures and vibrations, from starts that learned potentials proposed, and r²SCAN+rVV10, optB88-vdW and RPBE are single points on those structures. optB88-vdW is close kin to rev-vdW-DF2, so their agreement shows little. RPBE has no dispersion, so it binds large fragments too weakly, to the slab and to each other. A star marks what is adsorbed. Energies are electronic, with no zero-point energy unless they say so. PET-MAD ran with D3 dispersion. The slab is Mo99, with its lowest 45 atoms held, in a cell of 1.67 nm² by 27.5 Å, with a dipole correction. Its k-mesh is 2×2 shifted for structures and 2×2 shifted for energies, which are extrapolated from a Gaussian smearing of 0.2 eV. Each energy had a search for lower electronic states. rev-vdW-DF2's also tested for a magnet, and the other methods have spin only where it found one. In a bond or a structure the slab's atoms are marked (s) and the layer's (l), and z is from the slab's highest atom under the layer alone. Atoms count as bonded within 1.22 times the sum of their covalent radii plus 0.1 Å, and hollows of different stacking aren't told apart. Wavenumbers are with the slab held still, so by the reduced mass the stretch of a bond to one of its atoms is too low, by up to about half where that atom is much the lighter. The layer is held still too, so the stretch of a heavy atom's bond to one of its light atoms can be several times too low. The layer serves as the surface. Its atoms stay near their places in the lowest arrangement found in which all touch the slab, and none of the slab's moves by over about 1.8 Å. Each energy is taken against that layer alone. Whatever the equation names is added to the whole layer. Whether such a layer would form, or last at a process's temperature, isn't tested here. Each reactant and product is at its lowest found, in a cell of its own with the whole layer.", "the_layer_alone_in_rev-vdW-DF2": {"copies_by_their_bonds": {"Si to 6 Mo": 9}, "contacts_of_bonding_length_between_copies": {"Si–Si": 9}}, "search": "The learned potential PET-MAD began 18 scans and 40 guesses with the bonds half made, and refined the lowest. DFT tried 2 of its lowest paths, and a lower one may exist. Moves between sites are taken to be faster than the step.", "known_errors": ["Against 15 barriers of small molecules on Ru, Rh, Ir and NiAl, derived from measurements (three are those of functionals that match molecular beams, one of them RPBE), the mean absolute error was 0.41 eV (46% of the mean size) in rev-vdW-DF2, 0.50 (55%) in r²SCAN+rVV10, 0.35 (39%) in optB88-vdW and 0.16 (18%) in RPBE. On average rev-vdW-DF2 put the 7 from the gas 0.56 eV (77%) too low, the 5 splittings on the surface 0.29 eV (31%) too low and the 3 recombinations 0.28 eV (22%) too high. In rev-vdW-DF2, 29 differences between them of over 0.2 eV (0.87 on average) were 58% off, and 86% had the right sign. So rev-vdW-DF2 missed our pass mark (0.2 eV and 25%, with differences under 50% off and 85% right in sign). RPBE met it. Trends between faces are barely tested. No measured case had a halogen, a precursor or a large ligand, or was on Mo or a silicide.", "In all 26 whole reactions that were checked against tabulated enthalpies (of metal halides, carbonyls and RuO₄), all four methods put the way from the gaseous precursor to the film too far uphill, by a mean 1.6 to 1.9 eV a molecule (47% to 57% of the mean size). Their spread doesn't show this error, and how it's shared among the steps is unknown.", "That check is of clean faces. Among spectators only two values were checked, water's binding among O on Ru and CO's barrier to burning among O on Rh (with 0.44 of a layer, against the measured 0.5), and the mean absolute error was 0.18 eV (20% of the mean size) in rev-vdW-DF2, 0.33 (37%) in r²SCAN+rVV10, 0.18 (21%) in optB88-vdW and 0.27 (30%) in RPBE. These are too few for a pass.", "A lower arrangement may exist. A fragment that is no step's reactant has seldom had such a start.", "Of 161 random states and tops on covered faces, a search twice as long from another seed found one lower by over 0.1 eV for 29 (18%), by 1.12 eV at most, and only a higher one for 25. It found one for 1 of the 2 that had none.", "In 14 random cases with no spin in the narrower cells, VASP's r²SCAN+rVV10 gave the saddles' heights over their two ends within 0.008 eV of this program's on average (1.0% of their mean size), and 0.04 eV at worst."], "outcome": "The top is a saddle that was converged on DFT's forces, with a negative curvature along its mode. DFT relaxations from its two sides gave the structures before and after it. Those could stop at 0.05 eV/Å, so either may be a shelf and no true minimum.", "top_above_the_reactants_eV": {"covered": {"rev-vdW-DF2": 0.16, "r²SCAN+rVV10": 0.17, "optB88-vdW": 0.15, "RPBE": 0.13, "range": "0.04 eV, 26% of their mean size (0.02 eV without RPBE)"}, "clean": {"rev-vdW-DF2": 0.14, "r²SCAN+rVV10": 0.14, "optB88-vdW": 0.15, "RPBE": 0.15}}, "top_above_the_free_molecule_eV": {"covered": {"rev-vdW-DF2": -3.85, "r²SCAN+rVV10": -4.33, "optB88-vdW": -3.95, "RPBE": -1.1, "range": "3.23 eV, 98% of their mean size (0.48 eV without RPBE)", "signs": "agree"}, "clean": {"rev-vdW-DF2": -7.03, "r²SCAN+rVV10": -7.86, "optB88-vdW": -6.83, "RPBE": -3.39}}, "rise_of_the_top_from_the_clean_face_eV": {"rev-vdW-DF2": 3.18, "r²SCAN+rVV10": 3.53, "optB88-vdW": 2.87, "RPBE": 2.29, "range": "1.24 eV, 42% of their mean size (0.66 eV without RPBE)", "signs": "agree"}, "rates": {"about": "By transition-state theory, at kT/h over the highest in free energy of the top and the two sides, with no tunnelling, diffusion or count of equivalent paths. Where two fragments meet, a constant is per site, and is to be multiplied by both coverages. The adsorbate's atoms vibrate harmonically on a rigid slab, with imaginary modes and those under 50 cm⁻¹ raised to that, which understates the entropy of what is loosely bound. They leave out the layer's own vibrations and the entropy of its arrangements. The products apart have no energy here, so no rise to them is counted.", "°C": [200, 300, 400], "forward": {"rev-vdW-DF2_zero_point_change_to_the_top_eV": -0.02, "rev-vdW-DF2_prefactor_over_the_top_at_300_°C_per_s": "1.8e+12", "log10_rate_constant_per_s": {"rev-vdW-DF2": [10.7, 11.0, 11.2], "r²SCAN+rVV10": [10.6, 10.9, 11.1], "optB88-vdW": [10.8, 11.0, 11.2], "RPBE": [11.0, 11.2, 11.4], "range": [0.4, 0.3, 0.3], "range_without_RPBE": [0.2, 0.1, 0.1]}}, "from_the_gas": {"about": "Of an ideal gas that is trapped at every collision, and then either leaves or takes this step, on 15 sites a nm².", "collisions_per_site_and_s_at_10_Pa": [4500.0, 4100.0, 3700.0], "log10_chance_per_collision": {"rev-vdW-DF2": [0.0, 0.0, 0.0], "r²SCAN+rVV10": [0.0, 0.0, 0.0], "optB88-vdW": [0.0, 0.0, 0.0], "RPBE": [0.0, 0.0, -0.3], "range": [0.0, 0.0, 0.3], "range_without_RPBE": [0.0, 0.0, 0.0]}}}, "in_rev-vdW-DF2": {"apart": {"MoO2(acac)2*": "Mo to 3 Mo and 1 Si; O to 3 Mo (×2)"}, "along_the_path": {"before": {"eV_against_the_top_on_the_structures_mesh": -0.15, "parting_Mo1–O30_Å": 2.12, "bonded": "Mo to 3 Mo and 1 Si; O to 3 Mo (×2)"}, "top": {"eV_against_the_top_on_the_structures_mesh": 0.0, "parting_Mo1–O30_Å": 2.56, "bonded": "Mo to 2 Mo and 1 Si; O to 3 Mo (×2)"}, "after": {"eV_against_the_top_on_the_structures_mesh": -0.43, "parting_Mo1–O30_Å": 3.53, "bonded": "Mo to 1 Mo and 2 Si; O to 3 Mo (×2)"}}, "at_the_top": {"bonds_to_the_slab_Å": {"Mo1–Si(l)": [2.54], "Mo1–Mo(s)": [2.92, 3.46], "O30–Mo(s)": [2.05, 2.09, 2.1], "O31–Mo(s)": [2.04, 2.1, 2.13]}, "own_bonds_Å": {"C2–C6": 1.5, "Mo1–O7": 2.1, "C6–O7": 1.28, "C6–C8": 1.4, "C8–C10": 1.4, "C10–C11": 1.5, "Mo1–O15": 2.12, "C10–O15": 1.29, "C16–C20": 1.5, "Mo1–O21": 2.06, "C20–O21": 1.28, "C20–C22": 1.4, "C22–C24": 1.4, "C24–C25": 1.5, "Mo1–O29": 2.09, "C24–O29": 1.28, "Mo1–O31": 2.03}, "bader_charge_e": -1.61, "bader_charges_e": {"Mo1": 1.77, "C2": 0.01, "C6": 0.75, "O7": -1.12, "C8": -0.04, "C10": 0.74, "C11": 0.01, "O15": -1.11, "C16": 0.02, "C20": 0.73, "O21": -1.11, "C22": -0.05, "C24": 0.73, "C25": 0.01, "O29": -1.11, "O30": -1.1, "O31": -1.1}, "work_function_eV": {"the_layer_alone": 4.75, "with_it": 3.74}, "wavenumbers_cm-1": "36i 30 39 45 60 72 75 94 98 105 115 122 130 153 157 166 175 197 206 230 233 246 261 276 289 344 372 410 411 416 425 428 467 484 521 527 530 557 574 634 635 649 658 760 766 930 934 937 942 997 999 1003 1007 1010 1012 1013 1023 1166 1175 1265 1281 1338 1341 1342 1347 1351 1369 1407 1408 1414 1415 1421 1424 1429 1433 1514 1519 1519 1528 2918 2928 2936 2947 2985 2996 3001 3006 3042 3047 3049 3051 3112 3123", "structure_Å": "Mo1 0.00 0.00 2.25; C2 -2.60 2.59 4.70; H3 -3.51 2.46 5.29; H4 -2.80 3.29 3.87; H5 -1.80 3.03 5.31; C6 -2.13 1.29 4.11; O7 -0.97 1.33 3.55; C8 -2.91 0.13 4.18; H9 -3.86 0.19 4.72; C10 -2.55 -1.10 3.64; C11 -3.42 -2.30 3.87; H12 -4.13 -2.14 4.69; H13 -2.80 -3.19 4.07; H14 -3.99 -2.51 2.95; O15 -1.51 -1.33 2.90; C16 2.24 -2.40 5.16; H17 2.40 -3.25 4.46; H18 1.36 -2.66 5.77; H19 3.12 -2.30 5.80; C20 1.97 -1.16 4.36; O21 0.85 -1.16 3.73; C22 2.88 -0.10 4.33; H23 3.78 -0.16 4.93; C24 2.59 1.09 3.64; C25 3.43 2.32 3.81; H26 3.73 2.69 2.82; H27 4.32 2.13 4.42; H28 2.82 3.11 4.28; O29 1.60 1.21 2.83; O30 -2.21 0.32 1.01; O31 0.08 1.60 1.01; Mo(s) 0.60 0.34 -0.59; Mo(s) -1.65 2.10 0.05; Si(l) 0.59 -2.00 0.81; Mo(s) -1.86 -0.98 -0.59; Mo(s) -3.99 0.71 0.06; Mo(s) 0.83 3.35 0.04"}}, "notes": ["MoO2(acac)2* is bound differently on the clean face (Mo to 6 Mo; O to 2 Mo (×3); C to 1 Mo; C to 3 Mo; H to 1 Mo; C to 2 Mo; O to 3 Mo), so the two faces' values are of unlike states.", "The two faces' tops are bound in unlike ways, so their difference includes a change of path."], "doubts": ["Some of these results are doubtful; see the notes after them."], "notes_on_the_results": {"doubts": ["In rev-vdW-DF2 1 of 5 starts of MoO2(acac)2* on the clean face didn't stay as they were. The lowest of those became MoO(acac)2* + O*, 1.25 eV above the given state, which may be short-lived."]}, "run_times": ["a search for a fragment's layers with the learned potential PET-MAD (139 atoms): 3,934 s on 16 vCPUs (Intel Xeon).", "anneals by molecular dynamics, and relaxations with a learned potential, and not DFT (108 atoms): 83 s on one shared H100.", "relaxations with a learned potential, and not DFT (108 atoms): 2 s on one shared H100.", "rev-vdW-DF2 relaxation of a slab in our DFT code, 2 runs (108 atoms): 119 to 342 s each on 16 vCPUs (AMD EPYC, Intel Xeon).", "rev-vdW-DF2 single point on a slab in our DFT code, with a search for lower electronic states, 4 runs (108 to 139 atoms): 209 to 1,107 s each on 16 vCPUs (AMD EPYC, Intel Xeon).", "a search for a fragment's poses with the learned potential PET-MAD (139 atoms): 3,669 s on 16 vCPUs (Intel Xeon).", "a search for a step's saddles with the learned potential PET-MAD (139 atoms): 2,027 s on 16 vCPUs (Intel Xeon).", "rev-vdW-DF2 search for a saddle and its ends in our DFT code, with the learned potential PET-MAD choosing the steps (139 atoms): 10,853 s on 16 vCPUs (Intel Xeon).", "r²SCAN+rVV10 single point on a slab in our DFT code, with a search for lower electronic states, 2 runs (108 to 139 atoms): 277 to 436 s each on 16 vCPUs (AMD EPYC, Intel Xeon).", "optB88-vdW single point on a slab in our DFT code, with a search for lower electronic states, 2 runs (108 to 139 atoms): 100 s each on 16 vCPUs (AMD EPYC, Intel Xeon).", "RPBE single point on a slab in our DFT code, with a search for lower electronic states, 2 runs (108 to 139 atoms): 72 to 100 s each on 16 vCPUs (AMD EPYC, Intel Xeon).", "rev-vdW-DF2 force constants of an adsorbate by finite differences in our DFT code, 6 runs (139 atoms): 1,102 to 3,703 s each on 16 vCPUs (AMD EPYC, Intel Xeon)."]}